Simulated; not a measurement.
{"formula": "La2Rh5Cu5", "space_group": "Pmmm", "property": "Bader charges", "method": {"name": "r²SCAN, with Bader's analysis of the density", "program": "our DFT code", "known_error": "In our tests on over 100 crystals, our DFT code's and VASP's mean charges of an element differed by 0.01 e in the median, and by about 0.3 e at most, in perchlorates, where our DFT code's match a calculation with all the electrons."}, "notes": ["Sites are numbered by element in the order of the structure's list, and are given only where an element's atoms differ by 0.05 e or more.", "A Bader charge is not an oxidation state: in a salt it's usually smaller, and in an alloy it also counts how the atoms share the space.", "Our own script averages the atoms' charges, and gives any maximum of the density on a bond between two like atoms of a non-metal or metalloid to those atoms.", "Electrons between the atoms, as in an electride, count as an atom's unless the density has a maximum there."], "structure": {"cell": {"a": 4.039, "b": 5.366, "c": 9.004}, "sites": [["La", "1a", 0, 0, 0], ["La", "1g", 0, 0.5, 0.5], ["Rh", "1d", 0.5, 0, 0.5], ["Rh", "4v", 0.5, 0.2523, 0.246], ["Cu", "1f", 0.5, 0.5, 0], ["Cu", "2q", 0, 0, 0.3326], ["Cu", "2r", 0, 0.5, 0.1635]], "relaxed_in": "r²SCAN", "starting_structure": "a calculated one from the Alexandria database"}, "values": {"mean_charges_e": {"La": 1.61, "Rh": -0.56, "Cu": -0.08}, "charges_of_unlike_sites_e": {"Rh1": -0.51, "Rh2": -0.58}, "mean_basin_volumes_Å3": {"La": 20.2, "Rh": 18.2, "Cu": 12.7}}, "ground_state": {"method": "r²SCAN", "program": "our DFT code", "energy_above_hull_meV_per_atom": 9, "magnetic_order": "none"}, "run_times": {"this_property": ["Our DFT code, r²SCAN single point with Bader charges (12 atoms, 432 k-points): 76 s on 4 vCPUs (AMD EPYC)."]}}